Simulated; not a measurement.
{"formula": "CsFeCr2O8", "space_group": "C2/m", "property": "refractive index and optical absorption", "method": {"name": "r²SCAN+U by independent particles, moved to HSE06's gap, without excitons, local fields, phonons or spin–orbit coupling", "program": "dft", "known_error": "We have no test on magnets, and in our tests on 54 other crystals with direct gaps over 1.2 eV, it missed the refractive index measured below the gap by 3% on average."}, "notes": ["In a magnet one shift for all transitions is crude, and those within an ion's own shell, which colour many such crystals, are missing.", "The onsets share the error of HSE06's gap. In our tests on 44 magnetic insulators of 3d metals, HSE06 missed the measured gap, mostly an edge of absorption, by 0.7 eV on average, and was usually too wide.", "The remaining notes are on the crystal's structure and ground state.", "In our tests on oxides, the gap in r²SCAN with a U missed measured ones by 0.5 eV on average, and was about as often too wide as too narrow.", "r²SCAN+U can choose the wrong magnetic order, or give one to a crystal that really has none."], "structure": {"cell": {"a": 8.799, "b": 5.508, "c": 8.467, "beta": 95.96}, "sites": [["Cs", "2a", 0, 0, 0], ["Fe", "2c", 0, 0, 0.5], ["Cr", "4i", 0.3753, 0, 0.6884], ["O", "4i", 0.2251, 0, 0.557], ["O", "4i", 0.3268, 0, 0.8655], ["O", "8j", 0.0209, 0.2527, 0.335]], "relaxed_in": "r²SCAN+U (U = 2.5 eV on Fe and 1 eV on Cr)", "starting_structure": "a guess, made by putting other elements into another crystal's structure, and relaxing or resizing it with learned potentials"}, "values": {"refractive_index_at_long_wavelengths": 2.04, "electronic_permittivity": 4.16, "refractive_index_at_589_nm": 2.16, "refractive_index_at_589_nm_by_polarisation": {"at 34° from c": 2.13, "at 28° from a": 2.14, "along b": 2.2}, "birefringence_at_long_wavelengths": 0.047, "birefringence_at_589_nm": 0.072, "abbe_number": 11, "onset_of_direct_absorption_at_1_per_μm_eV": 3.36, "onset_above_band_gap_eV": 0.22, "onset_of_direct_absorption_at_10_per_μm_eV": 3.46, "direct_absorption_at_589_nm_per_μm": 0, "efficiency_of_an_ideal_solar_cell_0.5_μm_thick_by_direct_absorption_percent": 2.1}, "ground_state": {"method": "r²SCAN+U", "program": "dft", "energy_above_hull_meV_per_atom": 0, "magnetic_order": "antiferromagnetic"}, "notes_on_the_results": {"notes": ["Every transition is moved up by 0.91 eV, which makes the least direct gap 3.14 eV, as in HSE06. That is also its band gap.", "The transition across r²SCAN+U's least direct gap is forbidden or nearly so: its Kane energy 2|p|²/m is under 0.01 eV. The first transition at that point whose mean Kane energy is 1 eV or more lies 2.11 eV higher.", "Some polarisation reaches 1 per μm at 3.26 eV, and at 3.48 eV all of them do, a spread of 0.22 eV. The first polarisation lies along b and the last nearly perpendicular to the ab plane, 90° apart. In between, the strongest absorption falls back to 1.1 per μm, at 3.33 eV.", "Up to 10 eV, the mean ε₂, smoothed by 0.1 eV, has peaks of 4.6 at 4.3 eV, 4.7 at 6.6 eV and 2.9 at 8.9 eV.", "Sunlight (AM1.5G) offers 1.2 mA/cm² above the band gap of 3.14 eV, of which a film 500 nm thick on a mirror, with no reflection at its front, absorbs 0.8. With only the radiative loss of a perfect absorber with that gap, a film's efficiency would be 2.1%."]}, "run_times": {"this_property": ["HSE06 single point with band energies (24 atoms, 16 k-points, bands at 5 k-points, spin-polarised): 90 s on 16 vCPUs (Intel Xeon).", "r²SCAN+U single point with independent-particle optics (24 atoms, 120 k-points, 213 bands, k·p interpolation between the k-points, spin-polarised): 1.8 min on 16 vCPUs (Intel Xeon).", "r²SCAN+U single point with independent-particle optics (24 atoms, 120 k-points, 1 k-point for the optics, 67 empty bands, spin-polarised): 85 s on 16 vCPUs (Intel Xeon).", "Together these used 75 vCPU-minutes."]}}